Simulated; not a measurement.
{"material": "amorphous Al₀.₈Sc₀.₂O₁.₅ on GaAs", "family": "amorphous insulators on silicon, germanium and other cubic channels", "design": {"channel": "GaAs", "host": "Al", "guest": "Sc", "share": 0.2, "nitrogen": 0}, "what": "one periodic stack of amorphous Al₀.₈Sc₀.₂O₁.₅ and GaAs(001), with two interfaces", "formula": "Al48Ga48Sc12As40O102", "method": "A stack is periodic, with two abrupt interfaces on GaAs(001), and has no native oxide, interlayer, hydrogen or fixed charge. Both of the channel's faces end in Ga. The insulator has just enough extra anions to take the electrons of the faces' cut bonds. The insulator was melted and quenched between the faces by the learned potential PET-MAD, with every mass set to 25 u, under restraints that keep the channel whole, its back bonds free of anions, the anions apart and the film unpolarised. Then r²SCAN relaxed it for up to about eight steps at one k-point, with the channel's inner planes held, and lined up the two sides by the potentials at their atoms. The insulator's edges are medians over 6 cells of the glass alone, which PET-MAD quenched and r²SCAN relaxed. They are from PBE0 with 1/ε∞ of exact exchange, in one snapshot of PET-MAD's zero-point and 300 K vibrations. The channel's edges are HSE06's at r²SCAN's lattice, with the valence edge raised as spin–orbit coupling raises r²SCAN's. The code is our DFT code, but for the channel's lattice and spin–orbit shift and the glass's ε∞, which are VASP's.", "check_against_measurements": {"summary": "This method failed its check, against internal photoemission from one group on 12 channels and photoemission from seven groups on silicon. Between channels, a change in the insulator's conduction edge over the channel's valence edge was 0.68 eV off (root mean square), where 0.5 was allowed and predicting no change gives 0.70. A change of insulator was 0.69 eV off for electrons, against 0.64, and 0.87 for holes, against 0.92. Without silica, both were about twice as far off as predicting no change. Against internal photoemission, the conduction edges of insulators other than silica lay 0.5 eV too low on silicon, on average, and 0.5 eV too high on germanium. Barriers for holes were 0.7 eV too high on average, and Al₂O₃'s and HfO₂'s on silicon 0.9 to 2.3 eV too high. Nine of the alloy channels weren't compared, SiGe among them. The channel's gap, which the barrier for electrons subtracts, is unchecked, as are the density, the permittivity and the bonds.", "properties": {}}, "caveats": ["The potential feels no long-range field, and it sets where the ions near the interface end up, and so the interface's dipole. Melting eight pairs again in r²SCAN moved their mean barriers by up to 0.7 eV, and the standard errors leave that out.", "A stack has a gap if r²SCAN gives it over 0.3 eV at its one k-point. The others are averaged in, and the mean is unsound if they are the majority.", "By our own rule, a cell is partly crystallised if its cations' strongest Bragg peak is over half a perfect crystal's. Glassy ones have 0.15 to 0.4 of it, and some lie between.", "The hybrid's gaps of these glasses can miss those of real films by about 2 eV either way. Silica's is 9.9 eV against a measured 8.9 (Afanas'ev and Stesmans, 2000)."], "against_photoemission": "This very pair wasn't compared. In the check's Al₂O₃ on GaAs, the insulator's conduction edge over the channel's valence edge is 0.12 eV below one group's measured value, and the barrier for holes is 1.19 eV above what follows from that group's gap of the insulator. This design may miss by another amount.", "this_stack": {"electron_barrier_ev": 2.337, "hole_barrier_ev": 3.411, "r2scan_gap_at_one_k_point_ev": 1.729}, "mean_of_all_stacks": {"electron_barrier_ev": 2.319, "hole_barrier_ev": 3.432, "percent_with_a_gap": 100.0}, "partly_crystallised": false, "strongest_bragg_peak_of_the_cations": 0.23, "mean_atom_of_the_channel_faces": {"bonds_to_insulator_anions": 2.0, "bonds_to_insulator_cations": 0.188, "bonds_along_the_face": 0.0, "share_with_under_four_bonds": 0.062}, "largest_force_left_ev_angstrom": 0.1, "quench_ps": 13.8, "structure_from_learned_potential": {"lattice_angstrom": [[11.336, 0.0, 0.0], [0.0, 11.336, 0.0], [0.0, 0.0, 31.488]], "sites_fractional": [["Ga", 0.0241, 0.9857, 0.447], ["Ga", 0.2607, 0.2876, 0.4526], ["Ga", 0.9955, 0.4812, 0.4474], ["Ga", 0.2938, 0.7864, 0.4507], ["Ga", 0.5012, 0.9884, 0.4507], ["Ga", 0.7614, 0.2656, 0.4414], ["Ga", 0.4763, 0.4925, 0.4589], ["Ga", 0.7648, 0.7631, 0.4547], ["As", 0.1263, 0.3728, 0.4009], ["As", 0.3875, 0.1424, 0.4102], ["As", 0.1521, 0.8817, 0.4006], ["As", 0.3884, 0.6334, 0.4075], ["As", 0.6173, 0.3884, 0.4073], ["As", 0.879, 0.1149, 0.405], ["As", 0.6335, 0.8749, 0.4059], ["As", 0.8892, 0.6377, 0.4083], ["Ga", 0.9989, 0.246, 0.3592], ["Ga", 0.266, 0.0178, 0.3597], ["Ga", 0.0089, 0.7559, 0.3602], ["Ga", 0.2546, 0.506, 0.361], ["Ga", 0.5043, 0.2562, 0.3604], ["Ga", 0.7505, 0.0004, 0.3594], ["Ga", 0.5074, 0.7537, 0.3601], ["Ga", 0.7556, 0.5125, 0.3627], ["As", 0.125, 0.125, 0.315], ["As", 0.375, 0.375, 0.315], ["As", 0.125, 0.625, 0.315], ["As", 0.375, 0.875, 0.315], ["As", 0.625, 0.125, 0.315], ["As", 0.875, 0.375, 0.315], ["As", 0.625, 0.625, 0.315], ["As", 0.875, 0.875, 0.315], ["Ga", 0.0, 0.0, 0.27], ["Ga", 0.25, 0.25, 0.27], ["Ga", 0.0, 0.5, 0.27], ["Ga", 0.25, 0.75, 0.27], ["Ga", 0.5, 0.0, 0.27], ["Ga", 0.75, 0.25, 0.27], ["Ga", 0.5, 0.5, 0.27], ["Ga", 0.75, 0.75, 0.27], ["As", 0.125, 0.375, 0.225], ["As", 0.375, 0.125, 0.225], ["As", 0.125, 0.875, 0.225], ["As", 0.375, 0.625, 0.225], ["As", 0.625, 0.375, 0.225], ["As", 0.875, 0.125, 0.225], ["As", 0.625, 0.875, 0.225], ["As", 0.875, 0.625, 0.225], ["Ga", 0.0, 0.25, 0.18], ["Ga", 0.25, 0.0, 0.18], ["Ga", 0.0, 0.75, 0.18], ["Ga", 0.25, 0.5, 0.18], ["Ga", 0.5, 0.25, 0.18], ["Ga", 0.75, 0.0, 0.18], ["Ga", 0.5, 0.75, 0.18], ["Ga", 0.75, 0.5, 0.18], ["As", 0.125, 0.125, 0.135], ["As", 0.375, 0.375, 0.135], ["As", 0.125, 0.625, 0.135], ["As", 0.375, 0.875, 0.135], ["As", 0.625, 0.125, 0.135], ["As", 0.875, 0.375, 0.135], ["As", 0.625, 0.625, 0.135], ["As", 0.875, 0.875, 0.135], ["Ga", 0.0015, 0.0005, 0.0886], ["Ga", 0.2588, 0.2434, 0.0897], ["Ga", 0.9994, 0.4974, 0.0911], ["Ga", 0.2512, 0.7564, 0.0884], ["Ga", 0.4923, 0.0005, 0.0895], ["Ga", 0.7623, 0.2458, 0.0902], ["Ga", 0.5032, 0.4967, 0.0906], ["Ga", 0.751, 0.7485, 0.09], ["As", 0.1299, 0.3729, 0.0473], ["As", 0.3641, 0.1122, 0.0417], ["As", 0.1256, 0.8829, 0.0403], ["As", 0.3831, 0.6279, 0.0444], ["As", 0.6415, 0.3775, 0.0496], ["As", 0.8923, 0.1331, 0.0402], ["As", 0.6173, 0.8688, 0.0469], ["As", 0.8739, 0.6166, 0.0452], ["Ga", 0.0302, 0.2621, 0.9914], ["Ga", 0.193, 0.0282, 0.9824], ["Ga", 0.0181, 0.7223, 0.0044], ["Ga", 0.2244, 0.53, 0.0089], ["Ga", 0.5208, 0.2346, 0.0148], ["Ga", 0.7372, 0.0103, 0.0101], ["Ga", 0.5201, 0.7289, 0.9965], ["Ga", 0.7372, 0.509, 0.9975], ["O", 0.9994, 0.3738, 0.9539], ["O", 0.7033, 0.7393, 0.8968], ["O", 0.7474, 0.0307, 0.6338], ["O", 0.3201, 0.4712, 0.8212], ["O", 0.2578, 0.4686, 0.6482], ["O", 0.6743, 0.9414, 0.7711], ["Sc", 0.0937, 0.0306, 0.805], ["O", 0.6356, 0.1658, 0.5802], ["O", 0.3966, 0.4934, 0.7334], ["O", 0.4054, 0.0083, 0.5867], ["O", 0.5952, 0.0411, 0.4993], ["Al", 0.0991, 0.6611, 0.917], ["Al", 0.393, 0.0919, 0.7936], ["O", 0.0205, 0.8378, 0.7313], ["O", 0.5784, 0.3176, 0.733], ["Al", 0.1476, 0.7614, 0.7504], ["Al", 0.015, 0.252, 0.8453], ["Al", 0.6971, 0.9557, 0.5299], ["Al", 0.4684, 0.2151, 0.7053], ["Al", 0.115, 0.1339, 0.622], ["Sc", 0.4076, 0.9908, 0.9005], ["O", 0.8516, 0.7031, 0.7983], ["Al", 0.02, 0.7773, 0.614], ["Al", 0.8547, 0.0666, 0.8769], ["O", 0.0753, 0.4992, 0.496], ["Al", 0.1264, 0.809, 0.5231], ["O", 0.4607, 0.6956, 0.5788], ["Al", 0.6614, 0.1301, 0.9335], ["O", 0.311, 0.2047, 0.6176], ["Al", 0.5259, 0.9378, 0.7564], ["Al", 0.4479, 0.2844, 0.9251], ["O", 0.0499, 0.9847, 0.9416], ["Sc", 0.6405, 0.5811, 0.9116], ["O", 0.0981, 0.7945, 0.8878], ["O", 0.5941, 0.993, 0.9132], ["O", 0.6247, 0.6151, 0.9767], ["O", 0.4702, 0.5728, 0.8905], ["Al", 0.7927, 0.1477, 0.5962], ["O", 0.0873, 0.0798, 0.7314], ["O", 0.6307, 0.1262, 0.9877], ["Al", 0.2643, 0.3123, 0.6585], ["O", 0.4452, 0.3329, 0.6654], ["O", 0.1933, 0.0282, 0.6533], ["O", 0.7286, 0.0981, 0.8434], ["O", 0.235, 0.8507, 0.7131], ["O", 0.4598, 0.7759, 0.9461], ["O", 0.7151, 0.2537, 0.5011], ["Al", 0.3319, 0.4965, 0.8739], ["Sc", 0.8569, 0.6887, 0.8615], ["O", 0.4452, 0.2157, 0.5372], ["O", 0.4924, 0.1144, 0.6586], ["O", 0.0209, 0.8535, 0.4844], ["O", 0.6191, 0.7971, 0.6452], ["Al", 0.2739, 0.4953, 0.7693], ["Sc", 0.4799, 0.2643, 0.6037], ["O", 0.165, 0.8607, 0.7958], ["O", 0.8208, 0.0324, 0.5537], ["O", 0.2474, 0.1344, 0.7891], ["O", 0.0007, 0.8977, 0.6504], ["Al", 0.6065, 0.1989, 0.8493], ["O", 0.2137, 0.7014, 0.494], ["O", 0.6957, 0.6511, 0.4848], ["O", 0.1993, 0.6288, 0.7665], ["O", 0.953, 0.1265, 0.6295], ["O", 0.1111, 0.2733, 0.6473], ["O", 0.9622, 0.7498, 0.951], ["O", 0.3532, 0.6752, 0.6626], ["O", 0.4061, 0.932, 0.7939], ["O", 0.7759, 0.474, 0.9413], ["Al", 0.5922, 0.1809, 0.5257], ["O", 0.3962, 0.904, 0.6498], ["Al", 0.8852, 0.0028, 0.6562], ["Al", 0.1853, 0.2152, 0.7468], ["O", 0.4768, 0.336, 0.9742], ["Sc", 0.9905, 0.3953, 0.7482], ["Al", 0.212, 0.6184, 0.6488], ["O", 0.204, 0.1986, 0.4966], ["O", 0.2737, 0.9447, 0.9404], ["O", 0.1325, 0.6244, 0.9751], ["O", 0.2992, 0.2229, 0.7068], ["O", 0.1605, 0.1868, 0.964], ["O", 0.2889, 0.5366, 0.5517], ["Al", 0.348, 0.0566, 0.6396], ["Sc", 0.3071, 0.0809, 0.5408], ["O", 0.2522, 0.616, 0.9013], ["O", 0.9156, 0.6634, 0.6276], ["O", 0.7959, 0.4617, 0.5414], ["O", 0.5793, 0.5738, 0.6887], ["Al", 0.3686, 0.8063, 0.6911], ["O", 0.1727, 0.7293, 0.6092], ["O", 0.9478, 0.4517, 0.6481], ["O", 0.7474, 0.7272, 0.724], ["Al", 0.9283, 0.1358, 0.7414], ["O", 0.7839, 0.9116, 0.9647], ["Sc", 0.3307, 0.8228, 0.5915], ["Al", 0.757, 0.0584, 0.7906], ["Al", 0.9262, 0.8943, 0.9391], ["O", 0.8481, 0.9103, 0.8882], ["O", 0.2385, 0.8976, 0.5448], ["O", 0.3784, 0.8203, 0.8687], ["Al", 0.9659, 0.5874, 0.6747], ["O", 0.8507, 0.4045, 0.787], ["Al", 0.9272, 0.935, 0.5245], ["Al", 0.0698, 0.1786, 0.525], ["O", 0.3817, 0.9051, 0.4749], ["O", 0.7763, 0.1871, 0.7612], ["O", 0.8167, 0.2993, 0.6158], ["O", 0.937, 0.269, 0.7076], ["O", 0.7552, 0.5421, 0.8609], ["Al", 0.4364, 0.5452, 0.5597], ["O", 0.6913, 0.6184, 0.5803], ["O", 0.4892, 0.4465, 0.5982], ["O", 0.1023, 0.6442, 0.6849], ["Al", 0.7043, 0.883, 0.9157], ["Sc", 0.8568, 0.8588, 0.7505], ["Al", 0.6065, 0.7406, 0.5932], ["Al", 0.9501, 0.2932, 0.6509], ["Al", 0.5469, 0.4759, 0.7334], ["Al", 0.1538, 0.9284, 0.9034], ["O", 0.879, 0.3696, 0.4625], ["Al", 0.7947, 0.6048, 0.7577], ["O", 0.8092, 0.131, 0.9235], ["O", 0.5031, 0.8147, 0.7215], ["O", 0.6225, 0.88, 0.5692], ["O", 0.8663, 0.013, 0.7101], ["O", 0.3286, 0.3723, 0.9081], ["O", 0.1431, 0.1127, 0.5683], ["O", 0.4762, 0.1293, 0.8374], ["O", 0.9807, 0.5747, 0.8942], ["Al", 0.9161, 0.4414, 0.9161], ["Sc", 0.5795, 0.9795, 0.6244], ["O", 0.14, 0.2809, 0.8723], ["Al", 0.1099, 0.9434, 0.6958], ["O", 0.48, 0.0921, 0.7455], ["O", 0.6734, 0.5037, 0.7634], ["Sc", 0.4337, 0.5075, 0.6572], ["O", 0.8996, 0.3435, 0.8692], ["O", 0.6624, 0.3229, 0.8229], ["Al", 0.7083, 0.3303, 0.7669], ["Al", 0.2917, 0.8724, 0.8268], ["O", 0.7958, 0.8777, 0.4972], ["Al", 0.6819, 0.5623, 0.5273], ["O", 0.3203, 0.437, 0.4723], ["O", 0.2281, 0.9917, 0.8586], ["O", 0.9924, 0.0996, 0.8566], ["O", 0.3595, 0.1561, 0.9182], ["Sc", 0.8241, 0.4944, 0.6038], ["Al", 0.7885, 0.4083, 0.8379], ["Al", 0.8484, 0.3364, 0.5162], ["O", 0.5326, 0.5134, 0.5152], ["O", 0.0214, 0.2264, 0.7871], ["O", 0.9094, 0.5484, 0.7251], ["O", 0.1682, 0.3769, 0.7509], ["Al", 0.2195, 0.5396, 0.5038], ["O", 0.5875, 0.2416, 0.9031], ["O", 0.9979, 0.0628, 0.4983], ["Al", 0.6176, 0.7249, 0.6945], ["Al", 0.226, 0.2465, 0.9141], ["Al", 0.3872, 0.703, 0.9049], ["O", 0.9598, 0.2692, 0.5427], ["O", 0.9049, 0.0046, 0.788], ["O", 0.0027, 0.8335, 0.5612]]}, "structure_after_r2scan": {"lattice_angstrom": [[11.336, 0.0, 0.0], [0.0, 11.336, 0.0], [0.0, 0.0, 31.488]], "sites_fractional": [["Ga", 0.0098, 0.981, 0.4464], ["Ga", 0.2504, 0.2791, 0.4525], ["Ga", 0.983, 0.4738, 0.4471], ["Ga", 0.2805, 0.7862, 0.4515], ["Ga", 0.489, 0.9855, 0.4501], ["Ga", 0.7487, 0.2599, 0.4405], ["Ga", 0.4642, 0.4882, 0.4576], ["Ga", 0.753, 0.7539, 0.4542], ["As", 0.1189, 0.3695, 0.4007], ["As", 0.3826, 0.1416, 0.41], ["As", 0.1446, 0.882, 0.401], ["As", 0.3797, 0.6341, 0.408], ["As", 0.6093, 0.3874, 0.4066], ["As", 0.8707, 0.1122, 0.4045], ["As", 0.624, 0.8709, 0.4061], ["As", 0.8834, 0.635, 0.4083], ["Ga", 0.9943, 0.2423, 0.3589], ["Ga", 0.263, 0.0154, 0.36], ["Ga", 0.0058, 0.7531, 0.3605], ["Ga", 0.2501, 0.5031, 0.3615], ["Ga", 0.5016, 0.2535, 0.3599], ["Ga", 0.7447, 0.9955, 0.3593], ["Ga", 0.5023, 0.7498, 0.3599], ["Ga", 0.7527, 0.5099, 0.3628], ["As", 0.125, 0.125, 0.315], ["As", 0.375, 0.375, 0.315], ["As", 0.125, 0.625, 0.315], ["As", 0.375, 0.875, 0.315], ["As", 0.625, 0.125, 0.315], ["As", 0.875, 0.375, 0.315], ["As", 0.625, 0.625, 0.315], ["As", 0.875, 0.875, 0.315], ["Ga", 0.0, 0.0, 0.27], ["Ga", 0.25, 0.25, 0.27], ["Ga", 0.0, 0.5, 0.27], ["Ga", 0.25, 0.75, 0.27], ["Ga", 0.5, 0.0, 0.27], ["Ga", 0.75, 0.25, 0.27], ["Ga", 0.5, 0.5, 0.27], ["Ga", 0.75, 0.75, 0.27], ["As", 0.125, 0.375, 0.225], ["As", 0.375, 0.125, 0.225], ["As", 0.125, 0.875, 0.225], ["As", 0.375, 0.625, 0.225], ["As", 0.625, 0.375, 0.225], ["As", 0.875, 0.125, 0.225], ["As", 0.625, 0.875, 0.225], ["As", 0.875, 0.625, 0.225], ["Ga", 0.0, 0.25, 0.18], ["Ga", 0.25, 0.0, 0.18], ["Ga", 0.0, 0.75, 0.18], ["Ga", 0.25, 0.5, 0.18], ["Ga", 0.5, 0.25, 0.18], ["Ga", 0.75, 0.0, 0.18], ["Ga", 0.5, 0.75, 0.18], ["Ga", 0.75, 0.5, 0.18], ["As", 0.125, 0.125, 0.135], ["As", 0.375, 0.375, 0.135], ["As", 0.125, 0.625, 0.135], ["As", 0.375, 0.875, 0.135], ["As", 0.625, 0.125, 0.135], ["As", 0.875, 0.375, 0.135], ["As", 0.625, 0.625, 0.135], ["As", 0.875, 0.875, 0.135], ["Ga", 0.9987, 0.0011, 0.0889], ["Ga", 0.2596, 0.2412, 0.0894], ["Ga", 0.9993, 0.4954, 0.0907], ["Ga", 0.2504, 0.7553, 0.0884], ["Ga", 0.4911, 0.0009, 0.0894], ["Ga", 0.7606, 0.2458, 0.0898], ["Ga", 0.5022, 0.4966, 0.0905], ["Ga", 0.7495, 0.748, 0.0899], ["As", 0.1256, 0.3655, 0.0466], ["As", 0.3591, 0.1057, 0.0414], ["As", 0.117, 0.8762, 0.0412], ["As", 0.3764, 0.6232, 0.0439], ["As", 0.6341, 0.3726, 0.0487], ["As", 0.8864, 0.1284, 0.0393], ["As", 0.6112, 0.8634, 0.0465], ["As", 0.8653, 0.6094, 0.0455], ["Ga", 0.0235, 0.2546, 0.9903], ["Ga", 0.1656, 0.0131, 0.9814], ["Ga", 0.0103, 0.7136, 0.0057], ["Ga", 0.2182, 0.5218, 0.0084], ["Ga", 0.5144, 0.2282, 0.0137], ["Ga", 0.7315, 0.0033, 0.0092], ["Ga", 0.5102, 0.7248, 0.9953], ["Ga", 0.7263, 0.5043, 0.9968], ["O", 0.9876, 0.366, 0.9536], ["O", 0.6872, 0.7227, 0.8968], ["O", 0.7253, 0.0196, 0.6332], ["O", 0.2955, 0.4626, 0.8217], ["O", 0.237, 0.4549, 0.6466], ["O", 0.653, 0.9291, 0.7681], ["Sc", 0.0737, 0.0129, 0.8028], ["O", 0.6161, 0.1565, 0.5784], ["O", 0.375, 0.4809, 0.7342], ["O", 0.3804, 0.9946, 0.5841], ["O", 0.5827, 0.0328, 0.4982], ["Al", 0.0804, 0.6487, 0.9181], ["Al", 0.3742, 0.0831, 0.7908], ["O", 0.001, 0.8252, 0.7311], ["O", 0.5562, 0.3027, 0.7323], ["Al", 0.128, 0.7477, 0.7496], ["Al", 0.9995, 0.234, 0.8444], ["Al", 0.6796, 0.946, 0.5297], ["Al", 0.4466, 0.2012, 0.7033], ["Al", 0.0971, 0.1217, 0.6193], ["Sc", 0.3977, 0.9509, 0.911], ["O", 0.8308, 0.6881, 0.7972], ["Al", 0.9985, 0.7644, 0.6125], ["Al", 0.836, 0.0479, 0.8745], ["O", 0.0609, 0.4899, 0.4961], ["Al", 0.1034, 0.7934, 0.5208], ["O", 0.4432, 0.6847, 0.5778], ["Al", 0.6491, 0.1147, 0.9323], ["O", 0.2883, 0.1923, 0.617], ["Al", 0.504, 0.9244, 0.7547], ["Al", 0.4353, 0.2622, 0.9237], ["O", 0.031, 0.9735, 0.9408], ["Sc", 0.626, 0.5632, 0.9108], ["O", 0.0767, 0.7803, 0.8879], ["O", 0.5819, 0.9744, 0.9152], ["O", 0.6121, 0.6094, 0.9754], ["O", 0.4522, 0.5589, 0.8913], ["Al", 0.7711, 0.1358, 0.5956], ["O", 0.0665, 0.0658, 0.7298], ["O", 0.6234, 0.1169, 0.9869], ["Al", 0.2422, 0.2992, 0.6574], ["O", 0.4254, 0.3205, 0.6638], ["O", 0.1714, 0.014, 0.6514], ["O", 0.7085, 0.0811, 0.8417], ["O", 0.2132, 0.8359, 0.7112], ["O", 0.4408, 0.7734, 0.9448], ["O", 0.6999, 0.2465, 0.4996], ["Al", 0.3134, 0.4791, 0.8746], ["Sc", 0.8405, 0.6747, 0.8603], ["O", 0.4259, 0.1999, 0.5343], ["O", 0.4704, 0.1018, 0.6557], ["O", 0.0019, 0.8456, 0.4822], ["O", 0.5982, 0.784, 0.6445], ["Al", 0.2515, 0.4819, 0.7692], ["Sc", 0.4554, 0.25, 0.6011], ["O", 0.1526, 0.8457, 0.7945], ["O", 0.8026, 0.0222, 0.5534], ["O", 0.226, 0.1163, 0.7869], ["O", 0.9781, 0.8832, 0.6494], ["Al", 0.5914, 0.1887, 0.847], ["O", 0.1945, 0.6915, 0.4905], ["O", 0.6831, 0.6367, 0.4817], ["O", 0.1683, 0.6098, 0.7645], ["O", 0.9332, 0.1135, 0.6278], ["O", 0.0899, 0.2603, 0.6453], ["O", 0.9511, 0.7353, 0.9525], ["O", 0.3313, 0.6619, 0.6601], ["O", 0.392, 0.9234, 0.7952], ["O", 0.7619, 0.4616, 0.9412], ["Al", 0.5753, 0.1729, 0.5241], ["O", 0.3748, 0.8906, 0.6478], ["Al", 0.8647, 0.991, 0.6546], ["Al", 0.1641, 0.2002, 0.7455], ["O", 0.4671, 0.3228, 0.9715], ["Sc", 0.973, 0.3856, 0.7466], ["Al", 0.1902, 0.6045, 0.6464], ["O", 0.1874, 0.1829, 0.4933], ["O", 0.2478, 0.9229, 0.942], ["O", 0.1236, 0.6169, 0.9764], ["O", 0.2781, 0.2106, 0.7055], ["O", 0.1494, 0.1722, 0.9628], ["O", 0.2727, 0.5321, 0.55], ["Al", 0.3252, 0.043, 0.6371], ["Sc", 0.2899, 0.0544, 0.5342], ["O", 0.2344, 0.5992, 0.9028], ["O", 0.8935, 0.6505, 0.6255], ["O", 0.7805, 0.4523, 0.5401], ["O", 0.556, 0.5598, 0.6874], ["Al", 0.3465, 0.7927, 0.689], ["O", 0.151, 0.7162, 0.6071], ["O", 0.9272, 0.439, 0.6465], ["O", 0.725, 0.7136, 0.723], ["Al", 0.9087, 0.1249, 0.7399], ["O", 0.7728, 0.8963, 0.9648], ["Sc", 0.3087, 0.8084, 0.5901], ["Al", 0.7354, 0.045, 0.7883], ["Al", 0.9123, 0.8776, 0.9383], ["O", 0.8328, 0.8916, 0.8874], ["O", 0.2182, 0.8791, 0.542], ["O", 0.3567, 0.807, 0.87], ["Al", 0.9439, 0.5754, 0.6727], ["O", 0.8338, 0.3957, 0.7853], ["Al", 0.9089, 0.9258, 0.5234], ["Al", 0.0553, 0.1682, 0.5238], ["O", 0.3623, 0.9134, 0.476], ["O", 0.7571, 0.1754, 0.76], ["O", 0.7976, 0.2872, 0.614], ["O", 0.9189, 0.2577, 0.7062], ["O", 0.7405, 0.5269, 0.8607], ["Al", 0.4202, 0.5352, 0.558], ["O", 0.6731, 0.6081, 0.5786], ["O", 0.4682, 0.4328, 0.596], ["O", 0.0802, 0.6317, 0.6818], ["Al", 0.6922, 0.8651, 0.9164], ["Sc", 0.8359, 0.8459, 0.7486], ["Al", 0.5882, 0.7296, 0.5923], ["Al", 0.9304, 0.2803, 0.6492], ["Al", 0.5243, 0.4608, 0.7321], ["Al", 0.1334, 0.9148, 0.9021], ["O", 0.8667, 0.3621, 0.4616], ["Al", 0.7741, 0.5909, 0.7562], ["O", 0.7958, 0.1131, 0.9213], ["O", 0.4794, 0.8, 0.7203], ["O", 0.6032, 0.8695, 0.5685], ["O", 0.8473, 0.0019, 0.7085], ["O", 0.3162, 0.3486, 0.9058], ["O", 0.1279, 0.0968, 0.5657], ["O", 0.4598, 0.1415, 0.8294], ["O", 0.9637, 0.5625, 0.8943], ["Al", 0.9012, 0.4288, 0.9154], ["Sc", 0.558, 0.9656, 0.6241], ["O", 0.1259, 0.2569, 0.8712], ["Al", 0.0885, 0.93, 0.6944], ["O", 0.4557, 0.0744, 0.7413], ["O", 0.6531, 0.489, 0.7611], ["Sc", 0.4132, 0.4937, 0.6546], ["O", 0.888, 0.3313, 0.8681], ["O", 0.6512, 0.3121, 0.8223], ["Al", 0.6886, 0.3189, 0.7655], ["Al", 0.2755, 0.8657, 0.8271], ["O", 0.7773, 0.8662, 0.4975], ["Al", 0.6675, 0.5529, 0.5255], ["O", 0.3085, 0.4304, 0.4709], ["O", 0.2028, 0.9785, 0.8578], ["O", 0.9729, 0.082, 0.8545], ["O", 0.3505, 0.1299, 0.9182], ["Sc", 0.8047, 0.4821, 0.6026], ["Al", 0.7769, 0.3953, 0.8366], ["Al", 0.8353, 0.3273, 0.5153], ["O", 0.5179, 0.5054, 0.5141], ["O", 0.0015, 0.2118, 0.7859], ["O", 0.8878, 0.5367, 0.7229], ["O", 0.1495, 0.3613, 0.7507], ["Al", 0.2055, 0.5313, 0.5018], ["O", 0.5745, 0.2229, 0.9015], ["O", 0.9778, 0.0545, 0.4977], ["Al", 0.5949, 0.7108, 0.6938], ["Al", 0.2164, 0.2208, 0.9115], ["Al", 0.3681, 0.6868, 0.9051], ["O", 0.9485, 0.2624, 0.5415], ["O", 0.8827, 0.9893, 0.7866], ["O", 0.9823, 0.8202, 0.5594]]}, "definitions": "The barrier for holes is the channel's valence edge less the insulator's, and that for electrons is the insulator's conduction edge less the channel's. By our own rule, the glass's valence edge passes over one filled level for every 20 anions, which in oxides usually puts it 0.2 to 0.7 eV under the highest, and with nitrogen can put it further. Its conduction edge passes over up to as many empty levels that are spread over fewer than ten atoms.", "run_times": ["r²SCAN and HSE06 on the channel's crystal in our DFT code (8 atoms): 46 s on 16 vCPUs (Intel Xeon).", "melt, quench and vibrations of the glass with PET-MAD, 6 runs (125 atoms): 2,991 to 3,122 s each on 4 vCPUs (AMD EPYC).", "r²SCAN relaxation of the glass in our DFT code, 6 runs (125 atoms): 108 to 453 s each on 16 vCPUs (AMD EPYC, Intel Xeon).", "levels of the glass in our DFT code, once with HSE06 and twice with dielectric-dependent PBE0, 6 runs (125 atoms): 178 to 411 s each on 16 vCPUs (AMD EPYC, Intel Xeon).", "melt and quench of the insulator on the channel with PET-MAD, 10 runs (250 atoms): 623 to 1,320 s each on 16 vCPUs (AMD EPYC, Intel Xeon).", "r²SCAN relaxation of the stack in our DFT code, 10 runs (250 atoms): 153 to 406 s each on 16 vCPUs (AMD EPYC, Intel Xeon)."]}